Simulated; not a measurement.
{"formula": "MgPdAuZn", "space_group": "Pmmm", "property": "optical response and colour of a metal", "method": {"name": "r²SCAN", "program": "dft", "known_error": "In our tests on 21 metals, its reflectance near 633 nm missed the measured one by 4 percentage points in the median, but by 19 to 28 in copper, TiN and AuAl₂, and in an earlier test by 38 in VN."}, "notes": ["The spectrum is that of independent particles, without local fields or spin–orbit coupling. The free electrons' damping isn't calculated, but taken as 0.1 eV. The transitions between bands are smeared by 0.1 eV, and their lifetimes, which would smooth peaks and dips, are left out.", "A reflectance is a flat surface's at normal incidence, and the colour is that of its mirror reflection in daylight. They and ε are means over polarisations. The film is free-standing and has that mean ε, and the sunlight is AM1.5G. The sphere is far smaller than the wavelength, and a value for a range is a mean over photon energy.", "r²SCAN puts the filled d bands of Au too high, so any transitions from them begin too low, in a true metal by some tenths of an eV.", "The lowest plasmon is taken as the first energy at which ε₁ rises through zero with an ε₂ under 2, or under 5 if that zero is sharp."], "values": {"unscreened_plasma_energy_of_free_electrons_eV": 8.02, "least_unscreened_plasma_energy_over_polarisations_eV": 7.52, "polarisation_of_plasmon_and_onset": "none, as they are those of the mean ε", "lowest_plasmon_eV": null, "interband_onset_eV": null, "reflectance_percent": {"450 nm": 55, "550 nm": 65, "633 nm": 68, "650 nm": 70}, "permittivity_at_633_nm": {"ε1": -9.4, "ε2": 9.5}, "interband_ε2": {"0.5 eV": 63, "0.75 eV": 24, "1 eV": 12, "1.25 eV": 6.1, "1.5 eV": 4.0, "2 eV": 9.1, "3 eV": 6.2, "5 eV": 4.2}, "plasmonic_quality_−ε1/ε2_at_633_nm": 0.99, "colour_CIELAB": {"L*": 85, "a*": -2, "b*": 9, "C*": 9}, "sunlight_absorbed_by_an_opaque_piece_percent": 22, "daylight_through_a_10_nm_film_percent": 38, "width_of_hyperbolic_range_eV": 0.0, "absorption_of_a_small_sphere_in_water_um2_per_um3": {"400 to 700 nm": 29, "700 to 1350 nm": 2.0}, "mean_interband_ε2_from_800_to_2500_nm": 17}, "structure": {"cell": {"a": 3.508, "b": 4.214, "c": 4.204}, "sites": [["Mg", "1a", 0, 0, 0], ["Pd", "1d", 0.5, 0, 0.5], ["Au", "1f", 0.5, 0.5, 0], ["Zn", "1g", 0, 0.5, 0.5]], "relaxed_in": "r²SCAN", "starting_structure": "a calculated one from the Alexandria database"}, "ground_state": {"method": "r²SCAN", "program": "dft", "energy_above_hull_meV_per_atom": 60, "magnetic_order": "none"}, "notes_on_the_results": {"notes": ["The free electrons' plasma energy is 8.02 eV (8.3 along a, 7.5 along b and 8.3 along c). The mean ε₁ first rises through zero at 8.54 eV, but with an ε₂ of 2.5 that is too damped to count as a plasmon. With such a loss a zero counts only if its width is under a fifth of its energy, and this one's width is more than that energy. The mean ε has no plasmon up to 24 eV.", "Up to 8 eV, the mean ε₂ of the transitions between bands has local peaks of 9.0 at 2.1 eV and 8.1 at 3.6 eV. It is already over 1 at 0.3 eV, the lowest energy that is looked at, so no onset is given.", "At 633 nm, by axis, ε is −11 + 6.7i along a, −9.4 + 12i along b and −7.9 + 9.9i along c. Depending on the polarisation, it reflects 75% along a, 65% along b and 63% along c, a contrast of 12 points.", "The absorption of a small sphere of it in water has no strong, clear peak between 0.5 and 5 eV, but rises to 103 μm² per μm³ by 5 eV. The sphere's plasmon needs ε₁ near −3.5 and a small ε₂.", "From 7.31 eV to 7.64 eV, ε₁ is negative for one polarisation and positive for another. But to count as hyperbolic it has to be larger in size than ε₂ in both, and no such range is 0.05 eV wide. Within that stretch it comes nearest at 7.48 eV, where ε is −0.53 + 2.8i along a, −0.34 + 3.1i along b and 0.06 + 3.1i along c."]}, "run_times": {"this_property": ["r²SCAN single point with independent-particle optics (4 atoms, 972 k-points, 56 bands, k·p interpolation between the k-points): 2.1 min on 4 vCPUs (Intel Xeon)."]}}